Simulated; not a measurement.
{"formula": "SrHg3", "space_group": "P6_3/mmc", "property": "phonon-limited electrical resistivity", "method": {"name": "Harmonic phonons and their coupling to the electrons by linear response in r²SCAN, without spin–orbit coupling, and then the Boltzmann equation, whose result our own script scales to the converged plasma energy", "program": "dft", "known_error": "In our tests it gave 0.35 to 1.6 times the measured resistivities of 37 compounds, and typically 0.85 times."}, "notes": ["The mesh of phonons stands for a supercell 14 Å wide. The electrons' smearing of 0.4 eV, with which the phonons were calculated, can hide a weak charge-density wave. For the sums over the Fermi surface, the phonons and their coupling were interpolated onto a much denser mesh.", "The resistivity that is given without an axis is the inverse of the conductivity's mean over directions, the mean free path is a mean too, and the plasma energy a root mean square.", "Spin–orbit coupling is left out, which may matter with Hg.", "In our tests on 20 superconductors, λ in r²SCAN was typically 1.5 times the value inferred from experiment."], "caution": "Some of these results are doubtful; see the notes after them.", "structure": {"cell": {"a": 7.013, "c": 5.124}, "sites": [["Sr", "2c", "1/3", "2/3", 0.25], ["Hg", "6h", 0.8453, 0.6906, 0.25]], "relaxed_in": "r²SCAN", "starting_structure": "a calculated one from the Materials Project"}, "values": {"resistivity_300K_microohm_cm": 40, "resistivity_by_axis_300K_microohm_cm": {"a": 47, "c": 31}, "resistivity_rise_300K_percent_per_K": 0.34, "resistivity_77K_microohm_cm": 9.8, "resistivity_of_8nm_wire_along_best_of_three_axes_300K_microohm_cm": 41, "current_weighted_mean_free_path_300K_nm": 3.7, "drude_lifetime_300K_fs": 4.3, "electronic_thermal_conductivity_by_wiedemann_franz_300K_W_per_m_K": 18, "plasma_energy_eV": 5.3, "plasma_energy_by_axis_eV": {"a": 5.0, "c": 5.8}, "root_mean_square_fermi_speed_1e6_m_per_s": 0.75, "states_of_both_spins_at_fermi_level_per_eV_per_atom": 0.52, "electron_phonon_coupling_lambda": 0.98, "transport_electron_phonon_coupling": 0.97, "phonon_energy_below_which_half_of_the_transport_coupling_lies_meV": 4.2, "phonon_energy_below_which_half_of_the_resistivity_at_77K_lies_meV": 4.0}, "ground_state": {"method": "r²SCAN", "program": "dft", "energy_above_hull_meV_per_atom": 0, "magnetic_order": "none"}, "notes_on_the_results": {"notes": ["A separate calculation in PBEsol, with spin–orbit coupling, found an imaginary harmonic phonon, of 0.7i meV. That instability is slight enough to be an error of the meshes or the functional, but it makes these values less sure.", "In μΩ cm, the resistivity is 1207 times the transport coupling, λ_tr, over the square of the plasma energy in eV, times 1.00 for how fully 300 K excites the phonons, and times 0.97 for the rest: the current favours the states that scatter least, and the bands change within kT of the Fermi level. The rise with temperature and the value at 77 K are by Ziman's formula, which at 77 K lay 10 to 80% above the full Boltzmann equation in our tests.", "The wire is a square one along c, the best of three directions at right angles, whose walls scatter every electron diffusely. Wires in other directions may differ: in our two tests on cubic metals, they gave up to 7% more in NiAl, and about twice as much in ReO₃.", "The mean free path isn't scaled to the converged plasma energy, and its convergence with the mesh for the Fermi surface wasn't checked. With an eighth of the points on the mesh for the Fermi surface, the resistivity comes out within 1%, and the wire's differs by under 1%. The full mesh's density of states is within 3% of the converged one. The phonons' own mesh wasn't refined. At q = (0, 0, 0.5) and q = (0.5, 0, 0.5) in the reciprocal axes of the cell that is given, where a distortion would double the primitive cell, the phonons are merely interpolated, so an instability there could be missed."]}, "run_times": {"this_property": ["r²SCAN single point, 2 runs (8 atoms): 4 s (80 k-points) and 8 s (490 k-points) on 4 vCPUs (AMD EPYC).", "r²SCAN relaxation (8 atoms, 216 k-points, 4 steps): 10 s on 4 vCPUs (AMD EPYC).", "r²SCAN DFPT electron–phonon coupling with its ground state, Boltzmann resistivity and Eliashberg equations (8 atoms, 96 k-points, 12-point q-mesh, 2,592-point fine k- and q-mesh): 5.9 min on 60 vCPUs (Intel Xeon).", "Together these used 6.0 vCPU-hours."]}}